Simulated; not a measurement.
{"material": "amorphous Ge₁₀Sb₈Te₈₂", "family": "infrared chalcogenide glasses", "design": {"base": "Te", "second": "Ge", "second_percent": 10, "third": "Sb", "third_percent": 8, "fourth": null, "fourth_percent": 0}, "nominal_atomic_percent": {"Ge": 10.0, "Sb": 8.0, "Te": 82.0}, "method": "One cell of this glass, which learned potentials quenched from the melt and DFT then relaxed. One cell's values scatter about the glass's. The melts were cooled under a load, which was chosen to bring six trial glasses near their measured densities. So fast a quench leaves more disorder than a real glass has, and the composition may really crystallise or unmix. VASP then calculated the cells in r²SCAN+rVV10 at one k-point, without spin. A learned potential proposes how the ions follow a strain or a field, and directions in which it slides are pinned. That can leave one cell's modulus a fifth too high. The moduli are Voigt's averages, an upper bound. Neighbours are counted within 0.4 Å of the sum of their covalent radii but not across four-membered rings, and their means are over the atoms. The mean bond length averages each kind of bond's median. The formation energy is from the elements' crystals and molecules, with no correction. The electrons' responses are plain r²SCAN's. The spectrum is of independent electrons on a finer mesh, with the empty bands raised by HSE06's shift. Tauc's line is fitted where α is 100,000 to 400,000 per cm. The index is at 1550 nm, from that spectrum alone. The index leaves out the defects' absorption, below the Tauc gap or under 0.25 eV in r²SCAN. A nearly gapless cell's index can be a fifth from the others'.", "check_against_measurements": {"summary": "Against measurements on chalcogenide films and glasses, this method's mean error, and its root-mean-square error in a change, were: density 3% low and 4% (32 cases, and 1 with no value); Young's modulus 14% low and 20% (32 cases); index 7% high and 11% (18 cases); dielectric constant κ 4% high and 24% (8 cases, and 2 with no value); Tauc gap 22% low and 29% (27 cases). Over amorphous materials of all sorts, they were 1% high and 2% for 50 bond lengths, and 1% high and 13% for 53 coordination numbers. Between like materials the Tauc gap did no better than predicting no change. There were too few cases to judge dielectric constant κ. No formation energy or thermal conductivity was compared.", "properties": {"density": {"bar": "met", "least_change_taken_as_resolved": "10%"}, "Young's modulus": {"bar": "missed, with an error in a change of 20%, against a bar of 13% and 44% for predicting no change", "least_change_taken_as_resolved": "22%"}, "refractive index": {"bar": "missed, with an error in a change of 11%, against a bar of 3.5% and 22% for predicting no change", "least_change_taken_as_resolved": "13%"}, "mean bond length": {"bar": "missed, with an error in a change of 2.7% among films, against a bar of 2% and 22% for predicting no change", "least_change_taken_as_resolved": "4%"}, "mean coordination number": {"bar": "missed, with an error in a change of 13% (15% among films), against a bar of 10% and 69% for predicting no change", "least_change_taken_as_resolved": "17%"}}, "failed": {"Tauc gap, between like materials": "an error in a change of 29%, against a bar of 9% and 24% for predicting no change"}}, "atoms_in_the_cell": {"Ge": 10, "Sb": 8, "Te": 82}, "density_g_per_cm3": 5.684, "youngs_modulus_gpa": 20.587, "mean_coordination": 2.44, "mean_bond_length_angstrom": 2.826, "formation_energy_ev_per_atom": 0.089, "refractive_index": 4.827, "bulk_modulus_gpa": 16.962, "shear_modulus_gpa": 7.932, "hse06_gap_between_levels_at_gamma_ev": 0.325, "failures": ["It gave no response to a field. Its gap in r²SCAN is under 0.25 eV, which is too narrow for a finite field."], "structure_from_the_learned_potential": {"cubic_cell_side_angstrom": 15.084, "positions_angstrom": {"Ge": [[6.951, 6.878, 5.923], [1.584, 6.822, 0.45], [6.862, 8.732, 9.534], [5.596, 6.422, 13.931], [9.026, 5.856, 8.754], [13.943, 3.8, 0.087], [0.027, 11.213, 10.73], [1.661, 1.519, 1.171], [14.692, 0.335, 13.45], [14.622, 13.752, 8.313]], "Sb": [[2.444, 5.596, 6.579], [12.443, 8.381, 0.642], [6.359, 14.852, 8.679], [3.099, 9.005, 11.924], [13.77, 6.901, 6.681], [3.085, 14.543, 10.431], [0.441, 13.475, 3.54], [4.753, 5.751, 9.878]], "Te": [[10.827, 5.33, 12.305], [0.334, 11.312, 8.1], [4.316, 8.767, 9.005], [7.376, 3.343, 12.233], [12.367, 11.659, 5.602], [11.338, 7.255, 10.345], [4.607, 0.313, 6.31], [2.259, 1.614, 3.688], [7.793, 3.853, 1.014], [3.077, 14.756, 15.064], [8.642, 11.466, 0.498], [9.206, 13.88, 4.223], [3.189, 12.889, 3.155], [12.322, 14.135, 3.963], [4.752, 6.438, 2.813], [2.525, 12.251, 12.058], [5.198, 2.713, 10.111], [0.139, 3.921, 6.326], [10.03, 13.932, 13.205], [6.611, 4.833, 7.487], [12.426, 11.54, 10.388], [12.062, 11.715, 13.127], [1.287, 7.077, 3.147], [4.809, 8.113, 5.121], [12.751, 0.975, 6.014], [12.263, 4.721, 3.227], [8.491, 6.296, 3.897], [6.721, 12.279, 7.451], [9.271, 11.879, 8.478], [14.711, 3.296, 3.668], [0.381, 0.153, 10.266], [8.423, 8.474, 7.409], [1.773, 3.874, 0.054], [8.06, 10.699, 10.807], [3.262, 6.182, 12.504], [3.644, 1.186, 12.692], [12.128, 12.069, 1.376], [6.671, 12.623, 4.187], [12.433, 1.314, 12.206], [5.101, 4.209, 0.323], [12.221, 9.182, 7.414], [7.541, 1.08, 1.078], [14.223, 6.645, 14.341], [14.822, 10.302, 14.033], [13.66, 7.557, 3.726], [0.297, 8.596, 11.065], [8.411, 7.445, 15.002], [10.569, 9.305, 13.639], [14.759, 12.676, 0.523], [9.676, 11.126, 4.637], [14.993, 10.781, 4.224], [7.305, 6.725, 11.151], [5.216, 12.477, 13.059], [2.948, 13.218, 7.148], [11.085, 14.769, 0.565], [0.737, 14.855, 6.267], [13.787, 5.955, 9.756], [14.683, 2.985, 12.665], [10.96, 5.012, 6.809], [2.536, 10.138, 3.27], [2.368, 9.475, 14.872], [3.265, 2.271, 7.944], [5.086, 1.217, 2.442], [1.834, 4.818, 9.225], [5.08, 8.389, 0.762], [12.129, 14.516, 8.254], [10.656, 2.537, 2.494], [8.791, 14.429, 10.349], [5.996, 9.832, 13.002], [6.374, 12.826, 1.377], [10.571, 7.898, 5.127], [1.228, 8.129, 6.855], [7.569, 0.587, 12.66], [12.334, 3.604, 8.766], [10.708, 6.117, 0.911], [14.199, 0.967, 1.039], [9.76, 3.465, 10.496], [8.592, 1.227, 7.74], [8.377, 1.998, 4.996], [8.606, 9.258, 2.163], [11.088, 2.5, 14.64], [5.871, 3.021, 4.482]]}}, "structure_relaxed_by_dft": {"cubic_cell_side_angstrom": 15.26, "positions_angstrom": {"Ge": [[7.144, 6.992, 6.124], [1.686, 6.937, 0.253], [7.06, 8.81, 9.785], [5.722, 6.678, 14.228], [9.244, 5.855, 8.873], [14.271, 3.94, 0.021], [0.14, 11.399, 10.733], [1.514, 1.466, 1.079], [14.812, 0.249, 13.688], [14.658, 13.822, 8.332]], "Sb": [[2.536, 5.52, 6.772], [12.785, 8.5, 0.388], [6.524, 15.184, 8.928], [3.172, 9.168, 12.224], [14.064, 6.842, 6.57], [3.068, 14.735, 10.429], [0.571, 13.437, 3.501], [4.835, 5.908, 10.094]], "Te": [[10.977, 5.734, 12.387], [0.163, 11.341, 8.044], [4.512, 8.898, 9.246], [7.519, 3.55, 12.426], [12.492, 11.876, 5.427], [11.486, 7.392, 10.214], [4.518, 0.274, 6.53], [2.211, 1.164, 3.573], [7.959, 3.887, 1.191], [2.894, 14.96, 14.997], [8.668, 11.592, 0.557], [9.401, 14.306, 4.214], [3.144, 12.61, 2.787], [12.477, 14.35, 3.972], [5.023, 6.483, 2.858], [2.614, 12.416, 12.14], [5.327, 2.827, 10.285], [0.226, 3.877, 6.414], [9.936, 14.041, 13.35], [6.6, 4.951, 7.624], [12.681, 11.604, 10.397], [12.071, 11.769, 13.097], [1.434, 6.878, 3.021], [5.102, 8.239, 5.077], [12.96, 1.006, 6.074], [12.521, 4.72, 3.16], [9.064, 6.248, 4.451], [6.916, 12.637, 7.69], [9.362, 11.989, 8.788], [14.86, 3.181, 3.784], [0.281, 15.157, 10.405], [8.648, 8.508, 7.673], [1.787, 3.905, 0.167], [8.246, 10.781, 11.049], [3.411, 6.297, 12.779], [3.691, 1.221, 12.73], [12.125, 12.202, 1.374], [6.821, 12.967, 4.266], [12.493, 1.15, 12.462], [5.309, 4.351, 0.264], [12.366, 9.134, 7.112], [7.547, 1.171, 1.046], [14.526, 6.678, 14.264], [14.982, 10.55, 13.94], [14.001, 7.404, 3.571], [0.349, 8.79, 11.272], [8.481, 7.455, 0.23], [10.794, 9.357, 13.74], [14.719, 12.76, 0.567], [9.531, 11.571, 4.715], [15.112, 10.731, 4.162], [7.374, 6.718, 11.357], [5.29, 12.67, 13.111], [2.882, 13.335, 7.289], [10.83, 14.856, 0.648], [0.69, 14.94, 6.339], [14.03, 6.104, 9.747], [14.694, 2.884, 12.737], [11.032, 4.782, 6.944], [2.509, 9.875, 3.354], [2.232, 9.691, 15.09], [3.254, 2.206, 8.297], [4.95, 1.328, 2.537], [1.794, 4.869, 9.416], [5.03, 8.575, 0.912], [12.19, 14.695, 8.214], [10.735, 2.504, 2.594], [8.958, 0.012, 10.55], [5.975, 9.999, 13.336], [6.368, 12.921, 1.473], [10.88, 8.398, 4.726], [1.317, 8.083, 6.812], [7.686, 0.735, 13.136], [12.599, 3.72, 8.976], [10.945, 6.29, 0.887], [14.192, 1.063, 1.004], [9.969, 3.583, 10.919], [8.534, 1.578, 7.777], [8.144, 2.095, 5.044], [8.693, 9.448, 2.283], [11.189, 2.365, 15.007], [5.639, 3.165, 4.585]]}}, "run_times": ["melt and quench on a learned NEP in LAMMPS, and an anneal on PET-MAD-S 1.6, 6 runs (100 atoms): 1,245 to 1,275 s each on 4 vCPUs (AMD EPYC).", "r²SCAN+rVV10 relaxation in VASP, 6 runs (100 atoms): 1,326 to 2,856 s each on 16 vCPUs (AMD EPYC, Intel Xeon).", "r²SCAN response to a field in VASP, with no result, 2 runs: 110 to 136 s each on 16 vCPUs (AMD EPYC).", "r²SCAN+rVV10 elastic constants in VASP, 6 runs (100 atoms): 870 to 1,764 s each on 16 vCPUs (AMD EPYC, Intel Xeon).", "HSE06 levels in VASP, 4 runs (100 atoms): 185 to 264 s each on 16 vCPUs (AMD EPYC, Intel Xeon).", "r²SCAN optical spectrum in VASP, 4 runs (100 atoms): 463 to 821 s each on 16 vCPUs (AMD EPYC, Intel Xeon).", "r²SCAN response to a field in VASP, 2 runs (100 atoms): 4,736 to 5,676 s each on 16 vCPUs (AMD EPYC, Intel Xeon).", "r²SCAN+rVV10 force constants in VASP (100 atoms): 657 s on 16 vCPUs (AMD EPYC)."]}